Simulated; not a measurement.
{"material": "Pt on CdSe(0001)", "family": "semiconductors under one contact", "design": {"semiconductor": "CdSe", "face": "(0001)", "contact": "Pt"}, "name": "Pt on CdSe(0001)", "semiconductor": "CdSe", "semiconductor_face": "(0001)", "contact": "Pt", "contact_structure": "fcc", "contact_space_group": "Fm-3m", "spin": "none, so any magnetic order is left out", "terminating_element": null, "segregated_element": null, "method": "Periodic cells of alternating semiconductor and contact, each with two interfaces and its own orientation of the contact, which takes the strain. The learned potential PET-MAD chose each cell's endings and arrangement. Our DFT code then relaxed all but the semiconductor's middle in r²SCAN (PAW, 480 eV). A barrier joins r²SCAN's Fermi level to the bulk's HSE06 band edges through the electrostatic potential in that middle, with spin–orbit coupling in the valence edge. It is the named face's, and the interface energy is the mean of that face's and the opposite one's. The interface energy is against the bulk semiconductor and the strained contact, whose strain energy is the learned potential's, at the chemical potentials given, and against the pure element for any added atoms. A relaxation has settled once its forces are under 0.12 eV/Å and the next step promises under 0.03 eV, or once they are under 0.35 eV/Å and two steps have gained under 0.03 eV.", "check_against_measurements": {"summary": "The calculated electron barriers were compared with 84 published values, for cleanly laid metals and a few silicides on 16 semiconductors, and their difference between two semiconductors under one contact was 0.42 eV off (root mean square), or 0.38 eV without two partly finished cases. Diamond, SiC, GaN and ZnO were then set aside, as their barriers had been 0.6 to 1.2 eV off in separate checks of changing the contact, and on the other eleven it was 0.30 eV off, against 0.58 eV for predicting none, with barriers that were 0.16 eV too low on average, and nearly 0.4 eV on ZnS, ZnTe and CdTe. The difference between two contacts on one III–V crystal was worse than predicting none, and so was that between two nitrides or other such compounds on Si or Ge. On Ge, counting a later comparison, six of the seven contacts that were calculated under 0.35 eV measure 0.49 to 0.60. The ordered alloys, InAs, GaSb, AlSb, AlP, BP, BAs, BeTe, CdSe, the polar faces of CdS, compound contacts on any of these but Si and Ge, hole barriers, interface energies and the effect of changing the face are unchecked.", "properties": {"electron barrier": {"bar": "missed, with an error in a change of 0.42 eV, against a bar of 0.40 and 1.50 for predicting no change, once two partly finished cases are counted", "least_change_taken_as_resolved": "0.45 eV"}}, "failed": {"a barrier's change between two contacts on one III–V crystal": "an error in a change of 0.22 eV, against a bar of 0.40 and 0.17 for predicting no change", "a barrier's change between two nitrides or other such compounds on Si or Ge": "an error in a change of 0.36 eV, against a bar of 0.40 and 0.26 for predicting no change"}}, "notes": ["on this polar face the barrier is rough, as the potential's slope in the semiconductor's middle is followed in a straight line to the face", "every interface is clean and at 0 K; the search lets the outer 3 to 4 Å of each crystal mix, which for a reactive metal can take up most or all of the contact, as that may be only 11 Å thick", "the search is short and can miss the lowest arrangement, and the barriers have no image lowering or band bending", "the k-mesh is shifted to leave out the zone's centre, so states at a band's very edge aren't sampled; a negative barrier means that the Fermi level lies in the band, and its size is rough", "VASP supplied the band edges' small steps from the k-mesh to the true extrema, and the spin–orbit shift", "the search could add or remove outer atoms, so the element that meets the contact needn't be the one that usually ends this face"], "caution": "Some of these results are doubtful; see the notes after them.", "electron_barrier_eV": -0.25, "hole_barrier_eV": 1.67, "hse06_band_gap_eV": 1.41, "interface_energy_J_per_m2": 0.8, "values_are": "means over the cells", "cells_without_a_result": 0, "barrier_standard_error_eV": 0.24, "barrier_standard_error_is": "from these cells' scatter", "chemical_potentials_against_the_elements_eV": {"Cd": -0.76, "Se": -0.76, "Pt": 0.0}, "cells": [{"contact_face": "(111)", "contact_strains_percent": [2.1, 2.1], "area_angstrom2": 49.1, "formula": "Cd27Pt39Se23", "electron_barrier_eV": -0.66, "hole_barrier_eV": 2.08, "interface_energy_J_per_m2": 0.84, "rough_electron_barrier_at_the_opposite_face_eV": -0.08, "depth_of_the_deepest_atom_whose_bonding_differs_from_the_bulks_angstrom": 4.2, "k_mesh": [4, 4, 1], "largest_force_eV_per_angstrom": 0.065, "relaxation_settled": true, "thickest_mixed_layer_angstrom": 0.4, "contact_atoms": 39, "contact_atoms_over_3.6_angstrom_from_the_semiconductors": 20, "structure_from_the_learned_potential": {"lattice_angstrom": [[0.0, 7.528, 0.0], [-6.519, -3.764, 0.0], [-2.122, 0.417, 41.424]], "species": ["Pt", "Pt", "Pt", "Pt", "Pt", "Pt", "Pt", "Pt", "Pt", "Pt", "Pt", "Pt", "Cd", "Pt", "Se", "Se", "Cd", "Cd", "Cd", "Se", "Se", "Se", "Cd", "Cd", "Cd", "Se", "Se", "Se", "Cd", "Cd", "Cd", "Se", "Se", "Se", "Cd", "Cd", "Cd", "Se", "Se", "Se", "Cd", "Cd", "Cd", "Se", "Se", "Se", "Cd", "Cd", "Cd", "Se", "Se", "Se", "Cd", "Cd", "Cd", "Se", "Se", "Cd", "Cd", "Cd", "Se", "Pt", "Pt", "Cd", "Pt", "Cd", "Pt", "Pt", "Pt", "Pt", "Pt", "Pt", "Pt", "Pt", "Pt", "Pt", "Pt", "Pt", "Pt", "Pt", "Pt", "Pt", "Pt", "Pt", "Pt", "Pt", "Pt", "Pt", "Pt"], "cartesian_positions_angstrom": [[-2.347, -0.192, -16.604], [-3.322, 2.494, -16.576], [-4.2, -2.344, -16.572], [-0.457, 1.923, -16.569], [-1.409, 4.572, -16.529], [-6.111, 2.963, -16.466], [-5.175, 0.318, -16.435], [-1.771, 3.036, -14.34], [-0.709, 0.298, -14.296], [-3.621, 0.884, -14.302], [-4.528, 3.554, -14.305], [-5.403, -1.29, -14.228], [-2.576, 5.781, -14.253], [-6.403, 1.321, -13.947], [-2.034, 1.401, -12.498], [-4.397, 4.961, -12.23], [-4.893, 0.297, -11.896], [-1.541, 4.255, -11.854], [-6.386, 3.07, -11.844], [-4.361, 0.026, -9.335], [-2.145, 3.776, -9.322], [-0.026, 7.5, -9.29], [-6.509, -1.246, -8.404], [-2.183, 6.261, -8.393], [-4.359, 2.518, -8.402], [-6.519, -1.255, -5.757], [-2.173, 6.273, -5.757], [-4.346, 2.509, -5.757], [-4.346, 0.0, -4.877], [0.0, 0.0, -4.877], [-2.173, 3.764, -4.877], [-4.346, 0.0, -2.212], [0.0, 0.0, -2.212], [-2.173, 3.764, -2.212], [-6.519, -1.255, -1.332], [-2.173, 6.273, -1.332], [-4.346, 2.509, -1.332], [-6.519, -1.255, 1.332], [-2.173, 6.273, 1.332], [-4.346, 2.509, 1.332], [-4.346, 0.0, 2.212], [0.0, 0.0, 2.212], [-2.173, 3.764, 2.212], [-4.346, 0.0, 4.877], [0.0, 0.0, 4.877], [-2.173, 3.764, 4.877], [-6.519, -1.255, 5.757], [-2.173, 6.273, 5.757], [-4.346, 2.509, 5.757], [-6.427, -1.181, 8.453], [-2.264, 6.307, 8.444], [-4.314, 2.413, 8.446], [0.007, 7.53, 8.61], [-2.16, 3.762, 9.197], [-4.324, 0.008, 9.671], [-2.179, 3.865, 11.826], [-4.368, 0.048, 12.284], [-2.642, 1.817, 13.42], [-3.764, 5.19, 13.486], [-0.237, 4.328, 13.593], [-0.127, 0.204, 14.074], [-1.463, 1.273, 15.834], [-2.294, 3.906, 15.681], [-4.265, 1.864, 15.852], [-0.484, 6.022, 15.816], [-3.218, -0.877, 15.899], [-5.04, -2.949, 15.844], [-6.041, -0.349, 16.019], [-2.586, 2.331, 18.108], [-3.592, 4.964, 18.131], [-0.808, 4.554, 18.127], [-1.694, -0.329, 18.194], [-5.443, 2.881, 18.185], [-6.344, -1.978, 18.189], [-4.488, 0.194, 18.222], [-3.869, 3.389, 20.397], [-4.776, -1.452, 20.432], [-0.147, 0.207, 20.469], [-2.014, 5.572, 20.407], [-5.764, 1.272, 20.434], [-1.047, 2.89, 20.409], [-2.946, 0.747, 20.398], [-5.101, -3.018, 22.648], [-6.036, -0.34, 22.645], [-1.409, 1.242, 22.637], [-3.23, -0.891, 22.651], [-0.469, 6.087, 22.685], [-2.288, 3.946, 22.608], [-4.174, 1.841, 22.611]]}, "structure_relaxed_in_r2scan": {"lattice_angstrom": [[0.0, 7.528, 0.0], [-6.519, -3.764, 0.0], [-2.173, 0.447, 41.392]], "species": ["Pt", "Pt", "Pt", "Pt", "Pt", "Pt", "Pt", "Pt", "Pt", "Pt", "Pt", "Pt", "Cd", "Pt", "Se", "Se", "Cd", "Cd", "Cd", "Se", "Se", "Se", "Cd", "Cd", "Cd", "Se", "Se", "Se", "Cd", "Cd", "Cd", "Se", "Se", "Se", "Cd", "Cd", "Cd", "Se", "Se", "Se", "Cd", "Cd", "Cd", "Se", "Se", "Se", "Cd", "Cd", "Cd", "Se", "Se", "Se", "Cd", "Cd", "Cd", "Se", "Se", "Cd", "Cd", "Cd", "Se", "Pt", "Pt", "Cd", "Pt", "Cd", "Pt", "Pt", "Pt", "Pt", "Pt", "Pt", "Pt", "Pt", "Pt", "Pt", "Pt", "Pt", "Pt", "Pt", "Pt", "Pt", "Pt", "Pt", "Pt", "Pt", "Pt", "Pt", "Pt"], "cartesian_positions_angstrom": [[-2.348, -0.195, -16.602], [-3.294, 2.474, -16.561], [-4.204, -2.372, -16.564], [-0.463, 1.917, -16.574], [-1.38, 4.598, -16.526], [-6.08, 2.962, -16.468], [-5.17, 0.307, -16.461], [-1.756, 3.081, -14.342], [-0.681, 0.271, -14.312], [-3.681, 0.862, -14.304], [-4.502, 3.556, -14.273], [-5.43, -1.313, -14.237], [-2.606, 5.793, -14.308], [-6.419, 1.351, -13.934], [-2.037, 1.384, -12.573], [-4.378, 4.957, -12.169], [-4.919, 0.265, -11.924], [-1.581, 4.266, -11.871], [-6.366, 3.084, -11.847], [-4.361, 0.027, -9.338], [-2.14, 3.761, -9.305], [-0.035, 7.497, -9.262], [-6.501, -1.256, -8.426], [-2.201, 6.252, -8.417], [-4.354, 2.521, -8.427], [-6.519, -1.255, -5.757], [-2.173, 6.273, -5.757], [-4.346, 2.509, -5.757], [-4.346, 0.0, -4.877], [0.0, 0.0, -4.877], [-2.173, 3.764, -4.877], [-4.346, 0.0, -2.212], [0.0, 0.0, -2.212], [-2.173, 3.764, -2.212], [-6.519, -1.255, -1.332], [-2.173, 6.273, -1.332], [-4.346, 2.509, -1.332], [-6.519, -1.255, 1.332], [-2.173, 6.273, 1.332], [-4.346, 2.509, 1.332], [-4.346, 0.0, 2.212], [0.0, 0.0, 2.212], [-2.173, 3.764, 2.212], [-4.346, 0.0, 4.877], [0.0, 0.0, 4.877], [-2.173, 3.764, 4.877], [-6.519, -1.255, 5.757], [-2.173, 6.273, 5.757], [-4.346, 2.509, 5.757], [-6.419, -1.192, 8.433], [-2.249, 6.311, 8.424], [-4.312, 2.417, 8.428], [0.017, 7.527, 8.67], [-2.149, 3.761, 9.208], [-4.316, 0.007, 9.688], [-2.152, 3.866, 11.797], [-4.34, 0.05, 12.284], [-2.638, 1.862, 13.468], [-3.734, 5.172, 13.522], [-0.224, 4.304, 13.63], [-0.128, 0.155, 14.111], [-1.449, 1.288, 15.845], [-2.329, 3.902, 15.657], [-4.272, 1.848, 15.882], [-0.498, 5.99, 15.878], [-3.221, -0.866, 15.918], [-5.03, -2.959, 15.87], [-6.071, -0.374, 16.041], [-2.568, 2.335, 18.103], [-3.597, 4.985, 18.136], [-0.818, 4.53, 18.141], [-1.691, -0.349, 18.2], [-5.432, 2.862, 18.197], [-6.338, -1.996, 18.204], [-4.476, 0.199, 18.21], [-3.876, 3.397, 20.374], [-4.772, -1.428, 20.427], [-0.14, 0.21, 20.459], [-2.026, 5.573, 20.396], [-5.772, 1.266, 20.424], [-1.06, 2.891, 20.39], [-2.936, 0.756, 20.387], [-5.095, -3.0, 22.644], [-6.08, -0.329, 22.63], [-1.42, 1.25, 22.624], [-3.241, -0.86, 22.638], [-0.486, 6.12, 22.664], [-2.314, 3.965, 22.6], [-4.195, 1.85, 22.594]]}}, {"contact_face": "(110)", "contact_strains_percent": [4.0, -4.5], "area_angstrom2": 65.4, "formula": "Cd33Pt52Se29", "electron_barrier_eV": 0.17, "hole_barrier_eV": 1.24, "interface_energy_J_per_m2": 0.72, "rough_electron_barrier_at_the_opposite_face_eV": -0.06, "depth_of_the_deepest_atom_whose_bonding_differs_from_the_bulks_angstrom": 3.4, "k_mesh": [4, 4, 1], "largest_force_eV_per_angstrom": 0.068, "relaxation_settled": true, "thickest_mixed_layer_angstrom": 1.0, "contact_atoms": 52, "contact_atoms_over_3.6_angstrom_from_the_semiconductors": 27, "structure_from_the_learned_potential": {"lattice_angstrom": [[0.0, 7.528, 0.0], [-8.692, 0.0, 0.0], [0.968, 2.135, 38.949]], "species": ["Pt", "Pt", "Pt", "Pt", "Pt", "Pt", "Pt", "Pt", "Pt", "Pt", "Pt", "Pt", "Pt", "Pt", "Pt", "Pt", "Pt", "Pt", "Se", "Cd", "Cd", "Cd", "Cd", "Cd", "Se", "Se", "Se", "Se", "Cd", "Cd", "Cd", "Cd", "Se", "Se", "Se", "Se", "Cd", "Cd", "Cd", "Cd", "Se", "Se", "Se", "Se", "Cd", "Cd", "Cd", "Cd", "Se", "Se", "Se", "Se", "Cd", "Cd", "Cd", "Cd", "Se", "Se", "Se", "Se", "Cd", "Cd", "Cd", "Cd", "Se", "Se", "Se", "Se", "Cd", "Cd", "Cd", "Cd", "Se", "Se", "Se", "Se", "Cd", "Pt", "Cd", "Cd", "Cd", "Pt", "Pt", "Pt", "Pt", "Pt", "Pt", "Pt", "Pt", "Pt", "Pt", "Pt", "Pt", "Pt", "Pt", "Pt", "Pt", "Pt", "Pt", "Pt", "Pt", "Pt", "Pt", "Pt", "Pt", "Pt", "Pt", "Pt", "Pt", "Pt", "Pt", "Pt", "Pt", "Pt"], "cartesian_positions_angstrom": [[-3.648, 1.936, -16.35], [-3.648, 5.655, -16.36], [-0.704, 1.936, -16.36], [-0.705, 5.656, -16.356], [-6.523, 5.664, -16.325], [-6.521, 1.928, -16.331], [-2.176, 0.03, -15.021], [-2.175, 3.794, -14.937], [-5.081, 0.03, -14.931], [-7.966, 0.03, -14.93], [-7.986, 3.795, -14.878], [-5.06, 3.796, -14.877], [-6.524, 5.71, -13.437], [-6.523, 1.882, -13.441], [-3.65, 5.655, -13.441], [-0.703, 5.653, -13.434], [-3.655, 1.939, -13.437], [-0.698, 1.938, -13.443], [-2.176, 0.038, -12.513], [-2.178, 3.794, -11.924], [-5.083, 3.803, -11.923], [-7.964, 3.8, -11.924], [-5.085, 0.036, -11.88], [-7.962, 0.035, -11.879], [-6.524, 3.778, -9.443], [-4.381, -0.022, -9.312], [-8.666, -0.021, -9.311], [-2.179, 3.735, -9.266], [-6.523, 6.249, -8.38], [-8.675, 2.464, -8.398], [-2.177, 6.261, -8.428], [-4.372, 2.462, -8.397], [-6.519, 6.273, -5.757], [-8.692, 2.509, -5.757], [-2.173, 6.273, -5.757], [-4.346, 2.509, -5.757], [-4.346, 0.0, -4.877], [-6.519, 3.764, -4.877], [0.0, 0.0, -4.877], [-2.173, 3.764, -4.877], [-4.346, 0.0, -2.212], [-6.519, 3.764, -2.212], [0.0, 0.0, -2.212], [-2.173, 3.764, -2.212], [-6.519, 6.273, -1.332], [-8.692, 2.509, -1.332], [-2.173, 6.273, -1.332], [-4.346, 2.509, -1.332], [-6.519, 6.273, 1.332], [-8.692, 2.509, 1.332], [-2.173, 6.273, 1.332], [-4.346, 2.509, 1.332], [-4.346, 0.0, 2.212], [-6.519, 3.764, 2.212], [0.0, 0.0, 2.212], [-2.173, 3.764, 2.212], [-4.346, 0.0, 4.877], [-6.519, 3.764, 4.877], [0.0, 0.0, 4.877], [-2.173, 3.764, 4.877], [-6.519, 6.273, 5.757], [-8.692, 2.509, 5.757], [-2.173, 6.273, 5.757], [-4.346, 2.509, 5.757], [-6.443, 6.25, 8.424], [-8.705, 2.481, 8.409], [-2.182, 6.211, 8.44], [-4.252, 2.424, 8.421], [-6.44, 3.664, 9.117], [0.024, 7.456, 9.138], [-4.278, 7.457, 9.479], [-2.118, 3.696, 9.448], [-6.986, 4.108, 11.694], [-3.007, 4.637, 11.8], [-0.494, 0.588, 11.79], [-4.886, 0.98, 11.904], [-6.839, 6.642, 12.065], [-1.374, 6.074, 12.831], [-2.8, 0.668, 13.736], [-5.402, 3.933, 13.778], [-8.57, 3.832, 13.789], [-2.654, 4.02, 14.139], [-8.447, 0.304, 14.191], [-5.56, 0.312, 14.242], [-6.991, 5.828, 15.395], [-7.013, 2.241, 15.478], [-4.109, 5.94, 15.488], [-1.218, 2.154, 15.528], [-4.131, 2.21, 15.56], [-1.205, 5.942, 15.554], [-2.659, 4.057, 16.873], [-8.442, 0.282, 16.889], [-5.556, 0.267, 16.904], [-8.412, 4.049, 16.906], [-5.594, 4.072, 16.918], [-2.68, 0.29, 16.934], [-7.004, 5.922, 18.336], [-7.004, 2.167, 18.341], [-1.206, 5.923, 18.318], [-1.214, 2.172, 18.35], [-4.105, 5.921, 18.345], [-4.106, 2.183, 18.359], [-8.455, 4.047, 19.767], [-8.446, 0.283, 19.73], [-2.654, 4.053, 19.744], [-2.656, 0.282, 19.774], [-5.555, 4.052, 19.781], [-5.564, 0.281, 19.744], [-1.208, 2.168, 21.198], [-1.206, 5.931, 21.153], [-4.106, 2.168, 21.172], [-4.115, 5.932, 21.174], [-7.006, 2.156, 21.172], [-6.996, 5.94, 21.176]]}, "structure_relaxed_in_r2scan": {"lattice_angstrom": [[0.0, 7.528, 0.0], [-8.692, 0.0, 0.0], [0.964, 2.147, 38.896]], "species": ["Pt", "Pt", "Pt", "Pt", "Pt", "Pt", "Pt", "Pt", "Pt", "Pt", "Pt", "Pt", "Pt", "Pt", "Pt", "Pt", "Pt", "Pt", "Se", "Cd", "Cd", "Cd", "Cd", "Cd", "Se", "Se", "Se", "Se", "Cd", "Cd", "Cd", "Cd", "Se", "Se", "Se", "Se", "Cd", "Cd", "Cd", "Cd", "Se", "Se", "Se", "Se", "Cd", "Cd", "Cd", "Cd", "Se", "Se", "Se", "Se", "Cd", "Cd", "Cd", "Cd", "Se", "Se", "Se", "Se", "Cd", "Cd", "Cd", "Cd", "Se", "Se", "Se", "Se", "Cd", "Cd", "Cd", "Cd", "Se", "Se", "Se", "Se", "Cd", "Pt", "Cd", "Cd", "Cd", "Pt", "Pt", "Pt", "Pt", "Pt", "Pt", "Pt", "Pt", "Pt", "Pt", "Pt", "Pt", "Pt", "Pt", "Pt", "Pt", "Pt", "Pt", "Pt", "Pt", "Pt", "Pt", "Pt", "Pt", "Pt", "Pt", "Pt", "Pt", "Pt", "Pt", "Pt", "Pt", "Pt"], "cartesian_positions_angstrom": [[-3.649, 1.939, -16.349], [-3.646, 5.651, -16.345], [-0.7, 1.933, -16.356], [-0.713, 5.648, -16.363], [-6.514, 5.678, -16.322], [-6.528, 1.909, -16.316], [-2.173, 0.034, -15.028], [-2.172, 3.788, -14.94], [-5.078, 0.034, -14.91], [-7.966, 0.02, -14.914], [-7.988, 3.799, -14.882], [-5.063, 3.788, -14.882], [-6.522, 5.694, -13.446], [-6.526, 1.89, -13.445], [-3.646, 5.668, -13.454], [-0.708, 5.668, -13.453], [-3.65, 1.917, -13.451], [-0.704, 1.916, -13.451], [-2.177, 0.03, -12.498], [-2.178, 3.79, -11.964], [-5.084, 3.796, -11.967], [-7.962, 3.791, -11.968], [-5.087, 0.029, -11.903], [-7.96, 0.032, -11.904], [-6.524, 3.77, -9.41], [-4.382, -0.017, -9.303], [-8.661, -0.021, -9.304], [-2.175, 3.74, -9.266], [-6.521, 6.24, -8.393], [-8.672, 2.47, -8.412], [-2.176, 6.268, -8.447], [-4.372, 2.473, -8.412], [-6.519, 6.273, -5.757], [-8.692, 2.509, -5.757], [-2.173, 6.273, -5.757], [-4.346, 2.509, -5.757], [-4.346, 0.0, -4.877], [-6.519, 3.764, -4.877], [0.0, 0.0, -4.877], [-2.173, 3.764, -4.877], [-4.346, 0.0, -2.212], [-6.519, 3.764, -2.212], [0.0, 0.0, -2.212], [-2.173, 3.764, -2.212], [-6.519, 6.273, -1.332], [-8.692, 2.509, -1.332], [-2.173, 6.273, -1.332], [-4.346, 2.509, -1.332], [-6.519, 6.273, 1.332], [-8.692, 2.509, 1.332], [-2.173, 6.273, 1.332], [-4.346, 2.509, 1.332], [-4.346, 0.0, 2.212], [-6.519, 3.764, 2.212], [0.0, 0.0, 2.212], [-2.173, 3.764, 2.212], [-4.346, 0.0, 4.877], [-6.519, 3.764, 4.877], [0.0, 0.0, 4.877], [-2.173, 3.764, 4.877], [-6.519, 6.273, 5.757], [-8.692, 2.509, 5.757], [-2.173, 6.273, 5.757], [-4.346, 2.509, 5.757], [-6.418, 6.234, 8.407], [-8.669, 2.464, 8.402], [-2.158, 6.196, 8.436], [-4.226, 2.404, 8.417], [-6.403, 3.65, 9.143], [0.056, 7.434, 9.159], [-4.253, 7.425, 9.525], [-2.084, 3.67, 9.451], [-6.993, 4.123, 11.684], [-2.982, 4.606, 11.799], [-0.516, 0.573, 11.788], [-4.917, 0.982, 11.878], [-6.84, 6.636, 12.171], [-1.383, 6.073, 12.808], [-2.813, 0.602, 13.802], [-5.443, 3.937, 13.843], [-8.582, 3.871, 13.84], [-2.695, 4.032, 14.152], [-8.47, 0.311, 14.193], [-5.537, 0.33, 14.261], [-6.999, 5.83, 15.375], [-7.033, 2.23, 15.47], [-4.128, 5.947, 15.501], [-1.23, 2.151, 15.522], [-4.124, 2.218, 15.586], [-1.217, 5.942, 15.55], [-2.656, 4.076, 16.877], [-8.445, 0.287, 16.899], [-5.578, 0.281, 16.922], [-8.438, 4.056, 16.883], [-5.594, 4.081, 16.902], [-2.687, 0.296, 16.917], [-7.012, 5.92, 18.301], [-7.008, 2.194, 18.319], [-1.214, 5.941, 18.306], [-1.219, 2.174, 18.341], [-4.114, 5.94, 18.342], [-4.114, 2.195, 18.353], [-8.455, 4.052, 19.722], [-8.441, 0.287, 19.699], [-2.662, 4.061, 19.707], [-2.662, 0.296, 19.743], [-5.568, 4.067, 19.748], [-5.572, 0.285, 19.716], [-1.211, 2.18, 21.159], [-1.212, 5.933, 21.121], [-4.109, 2.179, 21.15], [-4.12, 5.937, 21.157], [-7.006, 2.164, 21.15], [-6.997, 5.941, 21.156]]}}, {"contact_face": "(111)", "contact_strains_percent": [4.0, 4.0], "area_angstrom2": 65.4, "formula": "Cd32Pt58Se30", "electron_barrier_eV": -0.26, "hole_barrier_eV": 1.68, "interface_energy_J_per_m2": 0.84, "rough_electron_barrier_at_the_opposite_face_eV": 0.11, "k_mesh": [4, 4, 1], "largest_force_eV_per_angstrom": 0.047, "relaxation_settled": true, "thickest_mixed_layer_angstrom": 0.2, "contact_atoms": 58, "contact_atoms_over_3.6_angstrom_from_the_semiconductors": 34, "structure_from_the_learned_potential": {"lattice_angstrom": [[8.692, 0.0, 0.0], [-4.346, 7.528, 0.0], [1.59, 2.633, 41.014]], "species": ["Pt", "Pt", "Pt", "Pt", "Pt", "Pt", "Pt", "Pt", "Pt", "Pt", "Pt", "Pt", "Pt", "Pt", "Pt", "Pt", "Pt", "Cd", "Se", "Se", "Cd", "Cd", "Cd", "Se", "Se", "Se", "Se", "Cd", "Cd", "Cd", "Cd", "Se", "Se", "Se", "Se", "Cd", "Cd", "Cd", "Cd", "Se", "Se", "Se", "Se", "Cd", "Cd", "Cd", "Cd", "Se", "Se", "Se", "Se", "Cd", "Cd", "Cd", "Cd", "Se", "Se", "Se", "Se", "Cd", "Cd", "Cd", "Cd", "Se", "Se", "Se", "Se", "Cd", "Cd", "Cd", "Cd", "Se", "Se", "Se", "Se", "Cd", "Cd", "Cd", "Pt", "Pt", "Cd", "Pt", "Pt", "Pt", "Pt", "Pt", "Pt", "Pt", "Pt", "Pt", "Pt", "Pt", "Pt", "Pt", "Pt", "Pt", "Pt", "Pt", "Pt", "Pt", "Pt", "Pt", "Pt", "Pt", "Pt", "Pt", "Pt", "Pt", "Pt", "Pt", "Pt", "Pt", "Pt", "Pt", "Pt", "Pt", "Pt", "Pt", "Pt", "Pt"], "cartesian_positions_angstrom": [[4.916, 2.174, -16.261], [0.584, 4.677, -16.244], [-0.837, 2.169, -16.251], [2.047, 7.161, -16.252], [3.502, 4.678, -16.218], [2.041, 2.148, -16.219], [-3.756, 7.182, -16.209], [-2.312, 4.679, -16.185], [-0.863, 7.181, -16.184], [7.902, 0.455, -14.049], [6.359, 3.061, -14.04], [4.874, 0.478, -14.034], [2.087, 5.531, -14.024], [0.598, 2.946, -14.022], [4.898, 5.493, -13.923], [2.038, 0.533, -13.922], [-0.902, 5.533, -13.866], [3.475, 3.008, -13.797], [6.42, 1.31, -12.33], [0.716, 4.602, -12.273], [-3.896, 7.27, -11.761], [-2.586, 4.457, -11.719], [-0.811, 7.535, -11.715], [6.536, 3.787, -9.254], [4.338, -0.02, -9.252], [2.253, 3.717, -9.534], [-4.375, 7.546, -9.235], [2.179, 6.09, -8.436], [4.298, 2.542, -8.408], [-2.197, 6.291, -8.364], [0.163, 2.597, -8.435], [2.173, 6.273, -5.757], [4.346, 2.509, -5.757], [-2.173, 6.273, -5.757], [0.0, 2.509, -5.757], [0.0, 0.0, -4.877], [6.519, 3.764, -4.877], [0.0, 7.528, -4.877], [2.173, 3.764, -4.877], [0.0, 0.0, -2.212], [6.519, 3.764, -2.212], [0.0, 7.528, -2.212], [2.173, 3.764, -2.212], [2.173, 6.273, -1.332], [4.346, 2.509, -1.332], [-2.173, 6.273, -1.332], [0.0, 2.509, -1.332], [2.173, 6.273, 1.332], [4.346, 2.509, 1.332], [-2.173, 6.273, 1.332], [0.0, 2.509, 1.332], [0.0, 0.0, 2.212], [6.519, 3.764, 2.212], [0.0, 7.528, 2.212], [2.173, 3.764, 2.212], [0.0, 0.0, 4.877], [6.519, 3.764, 4.877], [0.0, 7.528, 4.877], [2.173, 3.764, 4.877], [2.173, 6.273, 5.757], [4.346, 2.509, 5.757], [-2.173, 6.273, 5.757], [0.0, 2.509, 5.757], [2.124, 6.274, 8.446], [4.404, 2.476, 8.467], [-2.178, 6.18, 8.42], [0.04, 2.352, 8.409], [2.147, 3.706, 9.162], [-0.073, 7.502, 9.276], [-2.042, 3.665, 9.277], [4.344, 7.327, 9.39], [2.617, 4.23, 11.709], [0.412, 0.911, 11.793], [-2.149, 4.38, 11.904], [-0.472, 7.425, 12.122], [0.696, 3.161, 13.487], [2.09, 5.828, 13.675], [3.754, 2.992, 13.686], [-0.74, 5.516, 13.672], [2.094, 0.664, 13.673], [5.053, 5.751, 13.726], [7.925, 0.634, 13.893], [5.214, 0.708, 13.924], [6.556, 3.029, 13.931], [2.172, 3.963, 15.943], [0.652, 6.425, 16.02], [0.797, 1.472, 16.015], [-0.678, 4.008, 16.025], [5.042, 3.998, 16.043], [3.565, 1.425, 16.031], [3.602, 6.452, 16.062], [-2.166, 6.49, 16.058], [6.546, 1.456, 16.072], [-0.715, 7.312, 18.288], [2.177, 2.291, 18.235], [-3.624, 7.306, 18.263], [0.727, 4.796, 18.237], [-0.695, 2.301, 18.232], [2.154, 7.302, 18.246], [-2.175, 4.801, 18.261], [5.071, 2.278, 18.235], [3.623, 4.796, 18.232], [2.173, 0.612, 20.43], [0.744, 3.132, 20.411], [7.97, 0.611, 20.422], [-0.713, 5.633, 20.432], [6.523, 3.114, 20.415], [5.091, 0.616, 20.427], [5.067, 5.627, 20.434], [3.629, 3.126, 20.414], [2.184, 5.623, 20.425], [0.742, 1.46, 22.572], [-0.706, 3.951, 22.572], [6.515, 1.453, 22.6], [-2.163, 6.476, 22.598], [5.073, 3.948, 22.6], [3.635, 1.446, 22.597], [3.642, 6.46, 22.606], [2.181, 3.942, 22.578], [0.723, 6.48, 22.603]]}, "structure_relaxed_in_r2scan": {"lattice_angstrom": [[8.692, 0.0, 0.0], [-4.346, 7.528, 0.0], [1.574, 2.639, 40.994]], "species": ["Pt", "Pt", "Pt", "Pt", "Pt", "Pt", "Pt", "Pt", "Pt", "Pt", "Pt", "Pt", "Pt", "Pt", "Pt", "Pt", "Pt", "Cd", "Se", "Se", "Cd", "Cd", "Cd", "Se", "Se", "Se", "Se", "Cd", "Cd", "Cd", "Cd", "Se", "Se", "Se", "Se", "Cd", "Cd", "Cd", "Cd", "Se", "Se", "Se", "Se", "Cd", "Cd", "Cd", "Cd", "Se", "Se", "Se", "Se", "Cd", "Cd", "Cd", "Cd", "Se", "Se", "Se", "Se", "Cd", "Cd", "Cd", "Cd", "Se", "Se", "Se", "Se", "Cd", "Cd", "Cd", "Cd", "Se", "Se", "Se", "Se", "Cd", "Cd", "Cd", "Pt", "Pt", "Cd", "Pt", "Pt", "Pt", "Pt", "Pt", "Pt", "Pt", "Pt", "Pt", "Pt", "Pt", "Pt", "Pt", "Pt", "Pt", "Pt", "Pt", "Pt", "Pt", "Pt", "Pt", "Pt", "Pt", "Pt", "Pt", "Pt", "Pt", "Pt", "Pt", "Pt", "Pt", "Pt", "Pt", "Pt", "Pt", "Pt", "Pt", "Pt", "Pt"], "cartesian_positions_angstrom": [[4.91, 2.183, -16.27], [0.572, 4.688, -16.247], [-0.857, 2.168, -16.263], [2.041, 7.178, -16.267], [3.511, 4.668, -16.222], [2.057, 2.148, -16.232], [-3.752, 7.175, -16.219], [-2.315, 4.689, -16.198], [-0.874, 7.179, -16.199], [7.918, 0.445, -14.055], [6.372, 3.111, -14.055], [4.837, 0.446, -14.054], [2.099, 5.542, -14.053], [0.603, 2.93, -14.056], [4.911, 5.51, -13.936], [2.031, 0.516, -13.941], [-0.914, 5.54, -13.826], [3.48, 3.006, -13.852], [6.4, 1.324, -12.402], [0.745, 4.578, -12.316], [-3.913, 7.27, -11.774], [-2.581, 4.468, -11.726], [-0.815, 7.518, -11.73], [6.536, 3.782, -9.252], [4.338, -0.023, -9.256], [2.262, 3.713, -9.488], [-4.37, 7.542, -9.227], [2.174, 6.103, -8.45], [4.306, 2.533, -8.409], [-2.195, 6.286, -8.37], [0.15, 2.594, -8.449], [2.173, 6.273, -5.757], [4.346, 2.509, -5.757], [-2.173, 6.273, -5.757], [0.0, 2.509, -5.757], [0.0, 0.0, -4.877], [6.519, 3.764, -4.877], [0.0, 7.528, -4.877], [2.173, 3.764, -4.877], [0.0, 0.0, -2.212], [6.519, 3.764, -2.212], [0.0, 7.528, -2.212], [2.173, 3.764, -2.212], [2.173, 6.273, -1.332], [4.346, 2.509, -1.332], [-2.173, 6.273, -1.332], [0.0, 2.509, -1.332], [2.173, 6.273, 1.332], [4.346, 2.509, 1.332], [-2.173, 6.273, 1.332], [0.0, 2.509, 1.332], [0.0, 0.0, 2.212], [6.519, 3.764, 2.212], [0.0, 7.528, 2.212], [2.173, 3.764, 2.212], [0.0, 0.0, 4.877], [6.519, 3.764, 4.877], [0.0, 7.528, 4.877], [2.173, 3.764, 4.877], [2.173, 6.273, 5.757], [4.346, 2.509, 5.757], [-2.173, 6.273, 5.757], [0.0, 2.509, 5.757], [2.13, 6.256, 8.434], [4.416, 2.474, 8.455], [-2.16, 6.161, 8.415], [0.053, 2.321, 8.4], [2.148, 3.683, 9.192], [-0.06, 7.498, 9.284], [-2.015, 3.641, 9.313], [4.357, 7.267, 9.435], [2.639, 4.247, 11.705], [0.38, 0.977, 11.763], [-2.161, 4.414, 11.914], [-0.488, 7.462, 12.136], [0.68, 3.164, 13.609], [2.1, 5.821, 13.717], [3.74, 2.985, 13.722], [-0.711, 5.532, 13.643], [2.05, 0.692, 13.63], [5.077, 5.766, 13.797], [7.917, 0.63, 13.859], [5.24, 0.714, 13.907], [6.535, 3.027, 13.91], [2.169, 3.965, 15.922], [0.635, 6.419, 16.018], [0.778, 1.461, 16.007], [-0.696, 4.005, 16.027], [5.02, 4.005, 16.029], [3.553, 1.415, 16.021], [3.589, 6.44, 16.065], [-2.152, 6.489, 16.058], [6.565, 1.464, 16.058], [-0.715, 7.318, 18.272], [2.18, 2.295, 18.214], [-3.625, 7.301, 18.229], [0.736, 4.784, 18.216], [-0.702, 2.286, 18.214], [2.16, 7.307, 18.217], [-2.171, 4.798, 18.245], [5.075, 2.284, 18.203], [3.619, 4.788, 18.215], [2.165, 0.613, 20.413], [0.744, 3.136, 20.389], [7.974, 0.614, 20.403], [-0.708, 5.643, 20.422], [6.52, 3.12, 20.398], [5.097, 0.62, 20.407], [5.075, 5.627, 20.426], [3.625, 3.131, 20.394], [2.172, 5.621, 20.399], [0.732, 1.47, 22.565], [-0.723, 3.963, 22.554], [6.51, 1.461, 22.567], [-2.177, 6.493, 22.583], [5.06, 3.95, 22.576], [3.628, 1.452, 22.58], [3.616, 6.475, 22.582], [2.172, 3.945, 22.586], [0.718, 6.483, 22.581]]}}], "notes_on_the_results": {"notes": ["the chemical potentials given are in the middle of the range that the two crystals allow; the search could add or remove atoms at those, as if from a reservoir, and the interface energy includes what that gained; had the two crystals been their only source, with pure elements left over, the same cells would give about 1.2 J/m², or less if those elements reacted in turn", "at electron barriers under 0.16 eV the Fermi level is inside r²SCAN's own conduction band, whose electrons may hold the barrier up", "the calculated gap is 0.2 to 0.4 eV narrower than the measured one"]}, "run_times": ["structure search with the learned potential PET-MAD, 3 runs (89 to 120 atoms): 468 to 545 s each on 16 vCPUs (AMD EPYC, Intel Xeon).", "r²SCAN relaxation in our DFT code, 3 runs (89 to 120 atoms): 73 to 189 s each on 16 vCPUs (AMD EPYC).", "r²SCAN single point in our DFT code (89 atoms): 773 s on 16 vCPUs (Intel Xeon).", "r²SCAN single point in our DFT code, 2 runs (114 to 120 atoms): 340 to 362 s each on 16 vCPUs (AMD EPYC, Intel Xeon)."]}